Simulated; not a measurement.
{"formula": "Cs2Gd6N2Te7", "space_group": "C2/m", "property": "electric field gradients and quadrupole couplings", "method": {"name": "r²SCAN+rVV10", "program": "dft", "known_error": "In our tests on 74 crystals, none a known magnet or with a U, 83 quadrupole couplings lay typically 10% from the measured ones, but small ones can be far off, and in four salts with nearly degenerate d orbitals Fe's Mössbauer splittings were mostly 1.6 to 3 times too large."}, "notes": ["The gradients are for atoms at rest. Vzz is the tensor's principal value of largest size. A coupling is the size of eQVzz/h, for the isotope's tabulated quadrupole moment Q (Stone, IAEA, INDC(NDS)-0833, 2021). A site's number counts its element's sites in the structure's order.", "Spin–orbit coupling is left out, which can move the gradients at and beside Gd and Te. In our tests it moved some heavy elements' by next to nothing, and Bi's in Bi₂Se₃ by over half.", "The gradient at Gd1, Gd2 and Gd3 is less sure than the known error says: in our tests on three metals, Gd's was 0.4 to 1.6 times the measured one.", "The gradients are those of the magnetic state, whose order, uneven filling of the orbitals or slight distortion can give a site a gradient or an asymmetry that the structure's symmetry forbids. Where it makes a site's atoms differ, the largest is given. An NQR line leaves out the hyperfine field of that order, which would split it.", "The remaining notes are on the crystal's structure and ground state.", "Without spin–orbit coupling, a narrow gap in r²SCAN+rVV10 of a compound of Sb, Te, Hg or Tl can be too wide as well as too narrow.", "With spin–orbit coupling a gap in r²SCAN+rVV10 is usually too narrow, so it needn't be nearer the real one than the gap without.", "r²SCAN+rVV10 can choose the wrong magnetic order, or give one to a crystal that really has none."], "caution": "Some of these results are doubtful; see the notes after them.", "structure": {"cell": {"a": 23.981, "b": 4.238, "c": 11.444, "beta": 103.71}, "sites": [["Cs", "4i", 0.0663, 0, 0.6974], ["Gd", "4i", 0.1648, 0, 0.391], ["Gd", "4i", 0.2158, 0, 0.13], ["Gd", "4i", 0.4098, 0, 0.8629], ["N", "4i", 0.1377, 0, 0.1956], ["Te", "2a", 0, 0, 0], ["Te", "4i", 0.2405, 0, 0.6623], ["Te", "4i", 0.3367, 0, 0.0584], ["Te", "4i", 0.4254, 0, 0.5952]], "relaxed_in": "r²SCAN+rVV10", "starting_structure": "a calculated one from the Open Quantum Materials Database"}, "values": {"sites": {"Cs": {"Vzz_1e21_V_per_m2": 6.41, "asymmetry": 0.35, "isotope": "133Cs", "quadrupole_coupling_size_MHz": 0.531, "highest_NQR_line_MHz": 0.112}, "Gd1": {"Vzz_1e21_V_per_m2": -19.6, "asymmetry": 0.2, "isotope": "155Gd", "quadrupole_coupling_size_MHz": 601, "highest_NQR_line_MHz": 303}, "Gd2": {"Vzz_1e21_V_per_m2": -21.4, "asymmetry": 0.2, "isotope": "155Gd", "quadrupole_coupling_size_MHz": 657, "highest_NQR_line_MHz": 331}, "Gd3": {"Vzz_1e21_V_per_m2": -23.2, "asymmetry": 0.31, "isotope": "155Gd", "quadrupole_coupling_size_MHz": 713, "highest_NQR_line_MHz": 362}, "N": {"Vzz_1e21_V_per_m2": 1.61, "asymmetry": 0.97, "Vzz_axis": "along b", "isotope": "14N", "quadrupole_coupling_size_MHz": 0.797, "highest_NQR_line_MHz": 0.791}, "Te1": {"Vzz_1e21_V_per_m2": -9.09, "asymmetry": 0.29}, "Te2": {"Vzz_1e21_V_per_m2": 2.17, "asymmetry": 0.66}, "Te3": {"Vzz_1e21_V_per_m2": -7.01, "asymmetry": 0.69}, "Te4": {"Vzz_1e21_V_per_m2": -8.1, "asymmetry": 0.5}}}, "ground_state": {"method": "r²SCAN+rVV10", "program": "dft", "energy_above_hull_meV_per_atom": 0, "magnetic_order": "antiferromagnetic", "kind_of_order_is_decided_in_this_method": false}, "notes_on_the_results": {"notes": ["By Löwdin's projections, N's p orbital along the axis of Vzz holds 1.36 electrons, and the two across it 1.39 each on average. These counts move charge from anions to cations, so they compare only between sites with like neighbours, and to about 0.03 electron. In our tests an imbalance of under 0.2 electron followed the gradient poorly.", "Where the asymmetry is near 1, Vzz's sign and axis say little.", "The remaining notes are on the crystal's structure and ground state.", "The magnetic order is undecided, since the lowest states are too close to rank with confidence.", "The gap depends on the order: in r²SCAN+rVV10 and on the same k-points, another state, with a net moment of 14.0 μB per formula unit, has a gap that is 0.11 eV narrower."]}, "run_times": {"this_property": ["r²SCAN+rVV10 single point with electric field gradients (17 atoms, 96 k-points, spin-polarised): 3.0 min on 16 vCPUs (AMD EPYC).", "r²SCAN+rVV10 single point (17 atoms, 96 k-points, spin-polarised): 3.7 min on 16 vCPUs (AMD EPYC).", "Together these used 1.8 vCPU-hours."]}}